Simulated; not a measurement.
{"formula": "CsSb(AsO4)2", "space_group": "P-3", "property": "refractive index and optical absorption", "method": {"name": "r²SCAN by independent particles, moved to HSE06's gap, without excitons, local fields, phonons or spin–orbit coupling", "program": "dft", "known_error": "In our tests on 54 crystals with direct gaps over 1.2 eV, it missed the refractive index measured below the gap by 3% on average, while Abbe numbers were about a quarter too high, and absorption near the edge was often only half the measured."}, "notes": ["If p, d or f levels of Sb form a band edge, spin–orbit coupling mixes them, which can brighten a weak or forbidden transition, though not one that parity forbids, and can shrink the spread between polarisations.", "Coordinates of k are in the reciprocal axes of the conventional cell.", "The remaining notes are on the crystal's structure and ground state.", "The gap in r²SCAN is typically 20 to 30% too narrow, by our tests."], "values": {"refractive_index_at_long_wavelengths": 1.69, "electronic_permittivity": 2.86, "refractive_index_at_589_nm": 1.71, "refractive_index_at_589_nm_by_polarisation": {"across c": 1.7, "along c": 1.75}, "birefringence_at_long_wavelengths": 0.046, "birefringence_at_589_nm": 0.051, "abbe_number": 41, "onset_of_direct_absorption_at_1_per_μm_eV": 4.93, "onset_above_band_gap_eV": 0.5, "onset_of_direct_absorption_at_10_per_μm_eV": 5.55, "direct_absorption_at_589_nm_per_μm": 0, "efficiency_of_an_ideal_solar_cell_0.5_μm_thick_by_direct_absorption_percent": 0.0}, "structure": {"cell": {"a": 4.992, "c": 9.472}, "sites": [["Cs", "1a", 0, 0, 0], ["Sb", "1b", 0, 0, 0.5], ["As", "2d", "1/3", "2/3", 0.3108], ["O", "2d", "1/3", "2/3", 0.139], ["O", "6g", 0.0304, 0.3322, 0.3766]], "relaxed_in": "r²SCAN", "starting_structure": "a calculated one, made by putting other elements into a structure from the Materials Project or the Crystallography Open Database and relaxing it with the learned potential PET-OMat"}, "ground_state": {"method": "r²SCAN", "program": "dft", "energy_above_hull_meV_per_atom": 0, "magnetic_order": "none"}, "notes_on_the_results": {"notes": ["Every transition is moved up by 1.13 eV, which makes the least direct gap 4.60 eV, as in HSE06. The band gap in HSE06 is 4.44 eV, and without phonons nothing is absorbed between the two.", "The transition across r²SCAN's least direct gap, at a point near k = (0, 0, 0.22), is weak: its Kane energy 2|p|²/m is 0.11 eV, as a mean over polarisations (0.17 across c and 0.00 along c). That is summed over the 2 transitions within about 0.03 eV of the lowest. The first transition at that point whose mean Kane energy is 1 eV or more lies 0.93 eV higher.", "Direct absorption that is under 1 per μm, but can still matter in a thick piece, begins at the least direct gap of 4.60 eV.", "Some polarisation reaches 1 per μm at 4.91 eV, and at 5.00 eV all of them do, a spread of 0.09 eV. By axis, it is first reached at 5.00 eV across c and 4.91 eV along c.", "Up to 12 eV, the mean ε₂, smoothed by 0.1 eV, has peaks of 2.0 at 5.9 eV, 1.6 at 7.2 eV, 1.8 at 8.1 eV and 2.3 at 9.3 eV.", "The onsets share the error of HSE06's gap. In our tests on crystals other than halides to which it gave 4 to 6 eV, HSE06 missed 14 measured band gaps by 0.4 eV on average, nearly always too narrow, and 28 edges of absorption by as much, either way."]}, "run_times": {"this_property": ["HSE06 single point with band energies (12 atoms, 32 k-points, bands at 2 k-points): 14 s on 16 vCPUs (AMD EPYC).", "r²SCAN single point with independent-particle optics (12 atoms, 96 k-points, 93 bands, k·p interpolation between the k-points): 58 s on 4 vCPUs (Intel Xeon).", "r²SCAN single point with independent-particle optics (12 atoms, 96 k-points, 1 k-point for the optics, 21 empty bands): 21 s on 4 vCPUs (Intel Xeon).", "Together these used 9.0 vCPU-minutes."]}}